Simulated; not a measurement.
{"formula": "NaBiCrMoO8", "space_group": "I-4", "property": "band gap", "method": {"name": "HSE06, without phonons or spin–orbit coupling, but for the values that name the coupling", "program": "dft", "known_error": "We have no test on chromates, and in our tests on 35 oxides of other early transition metals with wide gaps, HSE06 lay 1.0 eV above the measured edge of absorption on average."}, "notes": ["The chromate ion also absorbs light below this gap, by an excitation within the ion, so the gap is no edge of absorption.", "HSE06's band edges were sought on its k-mesh, at points where the ground state's bands lie at or near their edges, and where its own levels pointed to a narrower gap. So a place that symmetry doesn't fix is usually taken from those bands, and is only rough.", "The change that spin–orbit coupling makes to the gap is from HSE06 made self-consistent with it.", "Coordinates of k are in the reciprocal axes of the conventional cell."], "structure": {"cell": {"a": 5.158, "c": 11.635}, "sites": [["Na", "2a", 0, 0, 0], ["Bi", "2c", 0, 0.5, 0.25], ["Cr", "2d", 0, 0.5, 0.75], ["Mo", "2b", 0, 0, 0.5], ["O", "8g", 0.1343, 0.2536, 0.416], ["O", "8g", 0.1421, 0.7273, 0.8274]], "relaxed_in": "r²SCAN", "starting_structure": "a calculated one from the Open Quantum Materials Database"}, "values": {"band_gap_eV": 3.0, "gap_type": "indirect", "valence_top_at": "zone-boundary point k = (0.5, 0.5, 0.5)", "conduction_bottom_at": "near k = (0.5, 0.02, 0)", "least_direct_gap_eV": 3.15, "least_direct_gap_at": "zone-boundary point k = (0.5, 0, 0.5)", "band_gap_with_spin_orbit_eV": 2.81, "least_direct_gap_with_spin_orbit_eV": 3.03}, "ground_state": {"method": "r²SCAN", "program": "dft", "energy_above_hull_meV_per_atom": 6, "band_gap_eV": 2.16, "band_gap_with_spin_orbit_eV": 2.01, "magnetic_order": "none"}, "run_times": {"this_property": ["HSE06 single point with band energies, 2 runs (12 atoms): 21 s (32 k-points, bands at 4 k-points) and 28 s (75 k-points, bands at 5 k-points) on 16 vCPUs (Intel Xeon).", "HSE06+SOC single point with band energies (12 atoms, 32 k-points, bands at 4 k-points): 85 s on 16 vCPUs (Intel Xeon).", "Together these used 36 vCPU-minutes."]}}